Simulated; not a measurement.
{"material": "amorphous SiO₂/largely crystalline HfO₂ with an oxide layer of 75% Th and 25% Ge", "family": "dipole layers between amorphous silica and largely crystalline hafnia", "design": {"dopant": "Ge", "codopant": "Th", "share": 75}, "added_cations_1e14_per_cm2": {"Ge": 1.81, "Th": 5.44}, "method": "Learned potentials made this structure. NEP89 quenched the two films, and PET-MAD relaxed them, and then, with every mass set to 25 u, melted the middle of the stack at 5000 K, held it at 3200 K for 4.5 ps, cooled it to 1400 K in 9 ps and then to 100 K, and relaxed it. r²SCAN at 500 eV (PAW, Γ point, dipole correction) then relaxed it for up to 12 steps, towards 0.12 eV/Å. Atoms tagged 0 stayed where the potentials put them, and those tagged 2 moved as one body. The undoped stacks' and crystalline oxides' values were calculated beforehand in the DFT code, with the same PAW files. A threshold shift is the vacuum step of a blank, which is the same stack with a layer of HfO₂, less this stack's.", "check_against_measurements": "This method missed its check: for six elements, differences between mean shifts were 0.32 V off, where 0.25 was allowed and predicting no change gives 0.44. That supports a large change's direction, and not its size. The other quantities are unchecked. No measured shift was compared for Ge. No measured shift was compared for Th.", "limits": "There is no silicon channel, gate metal or fixed charge, and the layer was put at the interface by hand. The potentials have no explicit long-range electrostatics. PET-MAD's energies favour large dipoles more than r²SCAN's do, so it probably exaggerates differences between layers. The slab's free faces can set its gap. The melt's height is fixed by an assumed volume for each oxide, which the added thickness mostly repeats.", "note": "This is one small glass. Its step scatters from glass to glass by 0.6 to 1.2 V, depending on the layer, so only the mean of many is a prediction. A state's shares are as the DFT code divides it among the atoms, and another division would give other shares.", "zero_of_the_shifts": "The blank only adds HfO₂ to HfO₂, which should shift nothing, yet its vacuum step lies 0.26 ± 0.05 V from that of the stack with no layer, for an unknown cause. So the zero of these shifts is unsure by about that much, and those from the blank were mostly more negative than the measured ones.", "threshold_shift_of_all_cells_V": {"mean": -0.305, "standard_error": 0.062, "cells": 126, "mean_from_the_stack_with_no_layer": -0.036}, "r2SCAN": {"vacuum_step_hafnia_less_silica_eV": -0.609, "slab_gap_eV": 0.392, "highest_filled_state_shares": {"O": 0.95, "Si": 0.0, "Hf": 0.05, "Ge": 0.0, "Th": 0.0}, "lowest_empty_state_shares": {"O": 0.96, "Si": 0.0, "Hf": 0.04, "Ge": 0.0, "Th": 0.0}, "threshold_shift_V": -0.359, "largest_force_left_eV_per_angstrom": 1.531, "dopants": {"Ge": {"effective_coordination_number": 2.95, "oxygen_bond_angstrom": 1.806, "share_of_its_oxygens_on_Si": 0.33, "share_of_its_oxygens_on_Hf": 0.5}, "Th": {"effective_coordination_number": 5.64, "oxygen_bond_angstrom": 2.338, "share_of_its_oxygens_on_Si": 0.29, "share_of_its_oxygens_on_Hf": 0.58}}, "Si_O_Si_bridges": 43, "oxygens_on_one_Si": 10, "O_O_bonds": 0}, "structure_from_the_learned_potentials": {"cell_angstrom": [10.5, 10.5, 30.0], "elements": "O O O Si O O Si O O Si Si Si O O Si Si O Si O Si O Si Si Si O O Si O Si O O O Si Si O O Si O O Si O O Si O O O O O O O O O O Si O Si Si O O Si O O O O O O O O Si O O O O Hf Hf O O O O O O O O Hf Hf O O Hf O O O Hf O O O O Hf Hf O O O O Hf O Hf O O O Hf O Hf Hf O O O O O Hf Hf Hf O O O Hf Hf O O Hf O Hf O O O Hf O Hf O O O O Hf O Hf O O Ge O Th O Th O Th O O O O O O Th Th O O O O O Th Ge O", "tags": "011011110011110001000010000011011101011110111101000011001110011110001010212112212221211212111111112222111222212212111221122122111222221121122211111111111111111111111111", "positions_angstrom": [[9.99, 1.163, 5.519], [6.499, 1.398, 10.932], [1.572, 0.524, 19.17], [6.334, 0.602, 7.309], [10.349, 8.424, 9.463], [8.98, 5.382, 12.786], [7.797, 4.405, 12.324], [2.35, 9.069, 10.306], [8.33, 4.993, 8.012], [7.31, 4.896, 9.276], [10.291, 1.784, 9.434], [3.475, 8.955, 11.502], [8.123, 9.892, 11.163], [2.106, 4.734, 10.781], [10.016, 8.405, 7.9], [2.273, 7.023, 7.129], [2.165, 5.665, 6.231], [10.49, 5.359, 13.448], [5.89, 4.426, 8.595], [10.462, 2.546, 6.308], [2.137, 4.033, 8.301], [7.879, 7.685, 6.086], [5.183, 7.05, 9.768], [8.198, 4.75, 6.395], [9.816, 9.944, 7.399], [5.176, 10.099, 6.757], [4.969, 8.501, 6.979], [7.59, 0.715, 6.291], [6.616, 1.802, 12.495], [6.719, 6.452, 9.705], [8.616, 7.689, 7.524], [6.755, 0.592, 13.532], [1.374, 3.46, 11.485], [0.76, 9.417, 10.355], [2.608, 6.528, 8.654], [7.776, 4.3, 10.679], [9.007, 10.452, 6.074], [2.356, 2.241, 11.862], [4.311, 5.635, 9.926], [7.601, 0.482, 10.124], [6.459, 4.946, 13.117], [3.49, 7.952, 6.535], [9.67, 4.862, 16.425], [0.279, 9.116, 11.871], [8.73, 1.555, 9.667], [4.883, 8.349, 19.377], [8.546, 9.016, 5.322], [0.245, 2.961, 10.432], [6.987, 0.029, 8.674], [0.841, 7.789, 7.178], [8.214, 6.169, 5.552], [1.482, 3.083, 5.948], [4.658, 7.929, 11.059], [1.056, 8.334, 13.137], [6.249, 7.796, 6.241], [5.566, 3.624, 7.196], [2.829, 5.143, 9.422], [0.8, 0.422, 16.613], [0.622, 0.444, 9.845], [2.477, 4.132, 6.716], [10.492, 2.224, 7.891], [7.895, 2.824, 12.755], [4.042, 10.432, 11.873], [4.168, 4.583, 14.515], [6.202, 3.202, 15.188], [5.664, 2.043, 7.509], [4.088, 3.887, 6.568], [4.992, 8.235, 8.568], [5.439, 3.868, 13.92], [6.736, 4.058, 6.148], [0.71, 4.062, 12.812], [9.41, 3.754, 5.965], [3.549, 0.426, 22.664], [8.767, 0.133, 20.163], [2.136, 5.683, 23.149], [2.46, 2.204, 17.207], [2.578, 9.166, 21.053], [8.757, 2.184, 24.628], [8.759, 9.18, 24.63], [2.605, 4.292, 18.846], [1.021, 0.433, 22.864], [6.272, 3.934, 22.864], [0.7, 9.184, 24.676], [6.378, 5.422, 19.114], [10.053, 0.432, 24.256], [1.349, 8.244, 16.501], [5.343, 5.838, 17.355], [2.138, 9.183, 23.149], [7.557, 5.57, 20.972], [8.758, 5.684, 24.631], [2.384, 7.218, 18.891], [9.055, 3.76, 20.498], [7.616, 2.199, 21.079], [9.592, 8.937, 19.335], [8.629, 7.874, 15.346], [6.544, 8.39, 13.841], [3.545, 7.408, 20.515], [6.105, 2.131, 19.725], [8.801, 7.427, 22.671], [3.507, 9.18, 24.622], [8.801, 0.428, 22.673], [0.699, 2.184, 24.677], [3.055, 7.53, 16.922], [4.504, 0.804, 19.177], [1.06, 5.588, 19.068], [6.273, 0.435, 22.863], [3.548, 3.93, 22.666], [1.02, 3.933, 22.861], [4.801, 7.433, 24.25], [10.067, 5.903, 20.414], [7.389, 9.184, 23.156], [2.136, 2.184, 23.148], [7.722, 9.088, 21.102], [5.947, 2.183, 24.677], [4.851, 5.732, 20.417], [7.602, 3.693, 19.024], [9.182, 0.825, 18.0], [4.8, 0.432, 24.249], [10.053, 3.932, 24.255], [0.403, 1.899, 18.34], [2.284, 2.368, 21.046], [1.022, 7.432, 22.863], [6.274, 7.434, 22.865], [3.642, 3.98, 20.541], [4.801, 3.932, 24.25], [5.948, 5.682, 24.678], [3.642, 9.765, 17.121], [5.547, 9.805, 18.22], [2.321, 5.667, 21.028], [7.388, 2.184, 23.155], [3.506, 2.181, 24.619], [3.508, 5.684, 24.62], [0.701, 5.682, 24.675], [10.053, 7.432, 24.255], [8.73, 0.186, 15.265], [8.634, 7.366, 20.381], [3.55, 7.428, 22.664], [7.002, 0.32, 19.229], [9.915, 1.799, 20.269], [8.798, 3.931, 22.673], [7.388, 5.684, 23.157], [5.947, 9.185, 24.677], [3.016, 0.595, 20.476], [9.84, 3.228, 16.717], [0.244, 9.074, 14.288], [3.763, 1.537, 10.957], [0.691, 6.754, 13.032], [3.827, 4.013, 16.785], [6.0, 0.858, 16.678], [9.923, 9.11, 16.786], [6.369, 8.796, 16.694], [7.87, 1.977, 16.233], [10.292, 5.887, 17.514], [2.661, 8.484, 12.857], [0.116, 3.768, 19.179], [10.435, 5.165, 15.015], [4.861, 2.414, 21.137], [8.073, 5.064, 16.2], [8.489, 9.346, 13.439], [5.062, 9.881, 14.885], [2.523, 5.68, 16.597], [5.239, 2.661, 12.774], [7.592, 6.959, 18.728], [5.072, 3.636, 18.829], [3.276, 0.691, 14.942], [6.648, 6.807, 15.637], [2.529, 0.584, 16.509], [4.363, 7.771, 15.384]]}, "structure_after_r2SCAN": {"cell_angstrom": [10.5, 10.5, 30.0], "elements": "O O O Si O O Si O O Si Si Si O O Si Si O Si O Si O Si Si Si O O Si O Si O O O Si Si O O Si O O Si O O Si O O O O O O O O O O Si O Si Si O O Si O O O O O O O O Si O O O O Hf Hf O O O O O O O O Hf Hf O O Hf O O O Hf O O O O Hf Hf O O O O Hf O Hf O O O Hf O Hf Hf O O O O O Hf Hf Hf O O O Hf Hf O O Hf O Hf O O O Hf O Hf O O O O Hf O Hf O O Ge O Th O Th O Th O O O O O O Th Th O O O O O Th Ge O", "tags": "011011110011110001000010000011011101011110111101000011001110011110001010212112212221211212111111112222111222212212111221122122111222221121122211111111111111111111111111", "positions_angstrom": [[9.99, 1.163, 5.519], [6.511, 1.375, 10.942], [1.418, 0.675, 19.112], [6.334, 0.602, 7.309], [10.331, 8.42, 9.468], [8.989, 5.357, 12.736], [7.79, 4.391, 12.298], [2.353, 9.071, 10.137], [8.33, 4.993, 8.012], [7.31, 4.896, 9.276], [10.278, 1.815, 9.429], [3.476, 8.953, 11.311], [8.19, 9.94, 11.154], [2.17, 4.685, 10.788], [10.016, 8.405, 7.9], [2.273, 7.023, 7.129], [2.165, 5.665, 6.231], [10.531, 5.393, 13.318], [5.89, 4.426, 8.595], [10.462, 2.546, 6.308], [2.137, 4.033, 8.301], [7.879, 7.685, 6.086], [5.214, 7.027, 9.734], [8.198, 4.75, 6.395], [9.816, 9.944, 7.399], [5.176, 10.099, 6.757], [4.969, 8.501, 6.979], [7.59, 0.715, 6.291], [6.563, 1.796, 12.497], [6.755, 6.451, 9.708], [8.616, 7.689, 7.524], [6.664, 0.613, 13.575], [1.389, 3.432, 11.475], [0.764, 9.455, 10.282], [2.608, 6.528, 8.654], [7.761, 4.251, 10.662], [9.007, 10.452, 6.074], [2.322, 2.166, 11.798], [4.33, 5.63, 9.897], [7.618, 0.492, 10.115], [6.432, 4.952, 13.025], [3.49, 7.952, 6.535], [9.756, 4.901, 16.239], [0.378, 9.232, 11.836], [8.718, 1.589, 9.651], [4.622, 8.287, 18.7], [8.546, 9.016, 5.322], [0.228, 2.988, 10.428], [6.987, 0.029, 8.674], [0.841, 7.789, 7.178], [8.214, 6.169, 5.552], [1.482, 3.083, 5.948], [4.68, 7.913, 11.012], [1.104, 8.304, 13.015], [6.249, 7.796, 6.241], [5.566, 3.624, 7.196], [2.839, 5.136, 9.418], [0.874, 0.526, 16.283], [0.625, 0.474, 9.788], [2.477, 4.132, 6.716], [10.492, 2.224, 7.891], [7.851, 2.816, 12.803], [4.062, 10.403, 11.708], [4.089, 4.708, 14.36], [6.031, 3.267, 15.102], [5.664, 2.043, 7.509], [4.088, 3.887, 6.568], [4.992, 8.235, 8.568], [5.328, 3.931, 13.791], [6.736, 4.058, 6.148], [0.734, 4.04, 12.807], [9.41, 3.754, 5.965], [3.767, 0.398, 22.49], [8.891, 0.035, 19.987], [2.355, 5.655, 22.975], [2.516, 2.284, 16.886], [2.745, 9.122, 20.887], [8.976, 2.156, 24.455], [8.978, 9.152, 24.456], [2.759, 4.128, 18.704], [1.24, 0.406, 22.69], [6.491, 3.907, 22.69], [0.918, 9.156, 24.502], [6.55, 5.404, 18.908], [10.272, 0.405, 24.082], [1.537, 8.488, 16.593], [5.53, 5.799, 17.158], [2.356, 9.155, 22.976], [7.752, 5.551, 20.751], [8.977, 5.657, 24.457], [2.254, 7.282, 18.952], [9.205, 4.006, 20.321], [7.889, 2.139, 20.815], [9.751, 8.909, 19.116], [8.651, 7.932, 15.285], [6.569, 8.324, 13.661], [3.651, 7.352, 20.359], [6.349, 2.085, 19.303], [9.019, 7.4, 22.498], [3.726, 9.153, 24.448], [9.02, 0.401, 22.499], [0.917, 2.156, 24.503], [3.185, 7.706, 17.067], [4.545, 0.797, 19.103], [1.3, 5.506, 18.816], [6.492, 0.408, 22.69], [3.766, 3.902, 22.492], [1.238, 3.905, 22.687], [5.019, 7.405, 24.077], [10.26, 5.886, 20.213], [7.607, 9.156, 22.983], [2.354, 2.156, 22.975], [7.945, 9.011, 20.94], [6.165, 2.156, 24.503], [5.037, 5.784, 20.169], [7.784, 3.707, 18.798], [9.28, 0.901, 17.876], [5.019, 0.404, 24.076], [10.272, 3.905, 24.081], [0.51, 1.979, 17.971], [2.603, 2.355, 20.904], [1.241, 7.404, 22.689], [6.492, 7.407, 22.692], [3.891, 3.938, 20.372], [5.019, 3.905, 24.076], [6.166, 5.655, 24.504], [3.789, 10.032, 16.698], [5.584, 9.93, 17.95], [2.556, 5.586, 20.841], [7.606, 2.156, 22.982], [3.724, 2.153, 24.446], [3.726, 5.656, 24.447], [0.919, 5.654, 24.502], [10.271, 7.404, 24.081], [8.801, 0.248, 15.105], [8.839, 7.35, 20.174], [3.768, 7.401, 22.49], [7.067, 0.092, 19.214], [9.686, 1.951, 20.363], [9.016, 3.904, 22.499], [7.606, 5.656, 22.984], [6.166, 9.158, 24.503], [3.012, 0.532, 20.28], [10.015, 3.277, 16.44], [0.349, 8.919, 14.25], [3.762, 1.598, 10.863], [0.695, 6.757, 12.742], [3.928, 4.102, 16.668], [6.313, 1.427, 17.164], [10.046, 9.2, 16.681], [6.357, 9.148, 16.287], [7.995, 2.198, 15.896], [10.315, 5.812, 17.425], [2.722, 8.43, 12.695], [0.264, 3.656, 19.05], [10.543, 5.402, 14.897], [5.38, 2.498, 20.907], [8.153, 4.929, 15.941], [8.52, 9.347, 13.401], [4.891, 9.67, 14.465], [2.578, 5.823, 16.778], [5.192, 2.689, 12.667], [7.672, 7.025, 18.554], [5.215, 3.657, 18.62], [3.29, 0.727, 14.479], [6.726, 6.88, 15.557], [2.59, 0.747, 16.06], [4.354, 7.704, 15.337]]}, "run_times": ["melt and quench of 2 cells with the learned potential PET-MAD, 64 runs (168 atoms): 3,576 to 6,918 s each on 4 vCPUs (AMD EPYC, Intel Xeon).", "r²SCAN relaxation, 127 runs (168 atoms): 183 to 1,219 s each on 16 vCPUs (AMD EPYC, Intel Xeon).", "HSE06 single point, 4 runs (168 atoms): 518 to 1,259 s each on 16 vCPUs (AMD EPYC, Intel Xeon)."]}